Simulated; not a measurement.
{"formula": "CaAgP", "space_group": "P-62m", "property": "plasma frequency and Fermi velocity", "method": {"name": "r²SCAN", "program": "The DFT code and BoltzTraP2 26.3.1", "known_error": "In our tests on 28 metals, its plasma frequencies missed the measured ones by 13% in the median and were mostly too high, most of all in the magnets Fe and FeSn, at 1.7 and 2.6 times the measured."}, "caution": "Some of these results are doubtful; see the notes after them.", "structure": {"cell": {"a": 7.031, "c": 4.184}, "sites": [["Ca", "3f", 0.4119, 0, 0], ["Ag", "3g", 0.7482, 0, 0.5], ["P", "1a", 0, 0, 0], ["P", "2d", "1/3", "2/3", 0.5]], "relaxed_in": "r²SCAN", "starting_structure": "a measured one from the Crystallography Open Database"}, "values": {"plasma_frequency_eV": null, "rms_fermi_velocity_1e5_m_per_s": null, "resistivity_times_mean_free_path_1e-16_ohm_m2": null}, "ground_state": {"method": "r²SCAN", "program": "dft", "energy_above_hull_meV_per_atom": 0, "magnetic_order": "none"}, "notes_on_the_results": {"notes": ["BoltzTraP2 interpolated the bands from 1610 irreducible k-points. The sums over the Fermi surface are at 300 K, without spin–orbit coupling. The plasma frequency is Drude's, unscreened. All electrons are taken to have one mean free path λ, which isn't calculated. Correlations that make electrons heavier are left out. The figures below failed a check, so they are only a guide, and aren't given as values.", "The plasma frequency is 0.13 eV in the ab plane and 0.29 along c, with a root mean square of 0.20. The root-mean-square velocity is 4.21 × 10⁵ m/s.", "The resistivity times λ is 11000 × 10⁻¹⁶ Ω m² in the ab plane and 2900 along c, with a harmonic mean of 5800. A product of over 999 isn't given as a value, since it is only rough, and the k-mesh's noise can make it far too low.", "With under 0.02 states per eV and atom at the Fermi level the sums are unsure, since the k-meshes may miss or misjudge such small pockets of carriers. The valence and conduction bands overlap by next to nothing, if at all, so the number of carriers depends strongly on the temperature.", "These figures aren't settled: between the two densest k-meshes that were used, the lowest, the middle and the highest plasma frequency differ by 0.06, 0.06 and 0.08 eV, and their root mean square by 32%.", "These figures fail our check of the slopes at some points, where the interpolated ones are about 13% too shallow.", "The remaining notes are on the crystal's structure and ground state.", "The ground state's bands, in r²SCAN, touch or overlap only slightly, and that functional can close a real gap."]}, "run_times": {"this_property": ["r²SCAN single point with band energies, 2 runs (9 atoms, 200 k-points): 11 s (bands at 48 k-points) and 18 s (bands at 126 k-points) on 4 vCPUs (AMD EPYC).", "r²SCAN single point with band energies, 8 runs (9 atoms, 200 k-points): from 11 s to 32 s (both of those: bands at 320 k-points) on 16 vCPUs (AMD EPYC), summing to 3.5 min.", "BoltzTraP2, band interpolation and Boltzmann transport, 5 runs (9 atoms, 2 bands): from 2 s (48 irreducible k-points) to 19 s (1,610 irreducible k-points) on 4 vCPUs (Intel Xeon), summing to 29 s.", "Together these used 60 vCPU-minutes."]}}